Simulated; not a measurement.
{"formula": "C14H20N2NiO8S2", "space_group": "P-1", "property": "electric field gradients and quadrupole couplings", "method": {"name": "r²SCAN+rVV10", "program": "our DFT code", "known_error": "In our tests on 74 crystals, none a known magnet or with a U, 83 quadrupole couplings lay typically 10% from the measured ones, but small ones can be far off, and in four salts with nearly degenerate d orbitals Fe's Mössbauer splittings were mostly 1.6 to 3 times too large."}, "notes": ["The gradients are for atoms at rest. Vzz is the tensor's principal value of largest size. A coupling is the size of eQVzz/h, for the isotope's tabulated quadrupole moment Q (Stone, IAEA, INDC(NDS)-0833, 2021). A site's number counts its element's sites in the structure's order.", "The gradient at Ni is less sure than the known error says. In our repeats of gradients over 0.3 × 10²¹ V/m² that passed our other checks, our DFT code's and VASP's sizes differed by over a quarter at 17 of 48 sites of Ni and 12 of 44 of Ir, against 4% of all others.", "The gradients are those of the magnetic state, whose order, uneven filling of the orbitals or slight distortion can give a site a gradient or an asymmetry that the structure's symmetry forbids. Where it makes a site's atoms differ, the largest is given. An NQR line leaves out the hyperfine field of that order, which would split it.", "Our tests had no ²H, and no ¹⁴N in a molecule. Where water or a CH₃, NH₃ or NH₄ group turns, a measured coupling is an average, and can be far smaller.", "The remaining notes are on the crystal's structure and ground state.", "Without a U, the gap in r²SCAN+rVV10 of a compound with moments on an open d shell can be several times too narrow.", "r²SCAN+rVV10 can choose the wrong magnetic order, or give one to a crystal that really has none."], "caution": "Some of these results are doubtful; see the notes after them.", "structure": {"cell": {"a": 6.234, "b": 6.768, "c": 11.776, "alpha": 93.06, "beta": 103.23, "gamma": 115.95}, "sites": [["N", "2i", 0.2147, 0.1223, 0.1709], ["H", "2i", 0.0865, 0.9768, 0.7613], ["H", "2i", 0.0764, 0.6861, 0.9123], ["H", "2i", 0.1204, 0.342, 0.8946], ["H", "2i", 0.162, 0.1336, 0.4481], ["H", "2i", 0.183, 0.643, 0.6767], ["H", "2i", 0.2815, 0.7932, 0.0349], ["H", "2i", 0.3457, 0.2888, 0.9071], ["H", "2i", 0.3909, 0.0878, 0.6235], ["H", "2i", 0.4223, 0.3618, 0.634], ["H", "2i", 0.4612, 0.7645, 0.8794], ["Ni", "1a", 0, 0, 0], ["C", "2i", 0.1149, 0.0972, 0.2619], ["C", "2i", 0.255, 0.1587, 0.3792], ["C", "2i", 0.3188, 0.6794, 0.2273], ["C", "2i", 0.3822, 0.7174, 0.6903], ["C", "2i", 0.4754, 0.7353, 0.3563], ["C", "2i", 0.463, 0.217, 0.1957], ["C", "2i", 0.4862, 0.749, 0.5949], ["O", "2i", 0.0861, 0.5725, 0.2035], ["O", "2i", 0.1906, 0.8292, 0.9647], ["O", "2i", 0.2258, 0.2923, 0.9472], ["O", "2i", 0.4419, 0.7501, 0.1544], ["S", "2i", 0.2788, 0.6715, 0.454]], "relaxed_in": "r²SCAN+rVV10", "starting_structure": "a measured one from the Crystallography Open Database"}, "values": {"sites": {"N": {"Vzz_1e21_V_per_m2": -6.45, "asymmetry": 0.03, "Vzz_axis": "at 58° to its shortest bond (to C)", "isotope": "14N", "quadrupole_coupling_size_MHz": 3.19, "highest_NQR_line_MHz": 2.41}, "H1": {"Vzz_1e21_V_per_m2": 2.71, "asymmetry": 0.08, "isotope": "2H", "quadrupole_coupling_size_MHz": 0.187, "highest_NQR_line_MHz": 0.144}, "H2": {"Vzz_1e21_V_per_m2": 3.55, "asymmetry": 0.11, "isotope": "2H", "quadrupole_coupling_size_MHz": 0.245, "highest_NQR_line_MHz": 0.191}, "H3": {"Vzz_1e21_V_per_m2": 3.48, "asymmetry": 0.12, "isotope": "2H", "quadrupole_coupling_size_MHz": 0.241, "highest_NQR_line_MHz": 0.188}, "H4": {"Vzz_1e21_V_per_m2": 2.94, "asymmetry": 0.09, "isotope": "2H", "quadrupole_coupling_size_MHz": 0.203, "highest_NQR_line_MHz": 0.157}, "H5": {"Vzz_1e21_V_per_m2": 2.79, "asymmetry": 0.07, "isotope": "2H", "quadrupole_coupling_size_MHz": 0.193, "highest_NQR_line_MHz": 0.148}, "H6": {"Vzz_1e21_V_per_m2": 2.82, "asymmetry": 0.13, "isotope": "2H", "quadrupole_coupling_size_MHz": 0.195, "highest_NQR_line_MHz": 0.152}, "H7": {"Vzz_1e21_V_per_m2": 3.46, "asymmetry": 0.13, "isotope": "2H", "quadrupole_coupling_size_MHz": 0.239, "highest_NQR_line_MHz": 0.187}, "H8": {"Vzz_1e21_V_per_m2": 2.75, "asymmetry": 0.03, "isotope": "2H", "quadrupole_coupling_size_MHz": 0.19, "highest_NQR_line_MHz": 0.144}, "H9": {"Vzz_1e21_V_per_m2": 2.71, "asymmetry": 0.03, "isotope": "2H", "quadrupole_coupling_size_MHz": 0.188, "highest_NQR_line_MHz": 0.142}, "H10": {"Vzz_1e21_V_per_m2": 2.79, "asymmetry": 0.09, "isotope": "2H", "quadrupole_coupling_size_MHz": 0.193, "highest_NQR_line_MHz": 0.149}, "Ni": {"Vzz_1e21_V_per_m2": -6.3, "asymmetry": 0.08, "isotope": "61Ni", "quadrupole_coupling_size_MHz": 24.7, "highest_NQR_line_MHz": 12.4}, "C1": {"Vzz_1e21_V_per_m2": 3.0, "asymmetry": 0.76}, "C2": {"Vzz_1e21_V_per_m2": 2.05, "asymmetry": 0.27}, "C3": {"Vzz_1e21_V_per_m2": 3.68, "asymmetry": 0.1}, "C4": {"Vzz_1e21_V_per_m2": 2.34, "asymmetry": 0.35}, "C5": {"Vzz_1e21_V_per_m2": 2.63, "asymmetry": 0.18}, "C6": {"Vzz_1e21_V_per_m2": 3.23, "asymmetry": 0.79}, "C7": {"Vzz_1e21_V_per_m2": -2.82, "asymmetry": 0.87}, "O1": {"Vzz_1e21_V_per_m2": -13.2, "asymmetry": 0.48, "isotope": "17O", "quadrupole_coupling_size_MHz": 8.17, "highest_NQR_line_MHz": 2.35}, "O2": {"Vzz_1e21_V_per_m2": -12.8, "asymmetry": 0.71, "isotope": "17O", "quadrupole_coupling_size_MHz": 7.93, "highest_NQR_line_MHz": 2.2}, "O3": {"Vzz_1e21_V_per_m2": -13.5, "asymmetry": 0.71, "isotope": "17O", "quadrupole_coupling_size_MHz": 8.36, "highest_NQR_line_MHz": 2.32}, "O4": {"Vzz_1e21_V_per_m2": -12.3, "asymmetry": 0.62, "isotope": "17O", "quadrupole_coupling_size_MHz": 7.64, "highest_NQR_line_MHz": 2.15}, "S": {"Vzz_1e21_V_per_m2": -21.6, "asymmetry": 0.85, "isotope": "33S", "quadrupole_coupling_size_MHz": 36.2, "highest_NQR_line_MHz": 20.2}}}, "ground_state": {"method": "r²SCAN+rVV10", "program": "our DFT code", "energy_above_hull_meV_per_atom": 162, "magnetic_order": "ferromagnetic", "kind_of_order_is_decided_in_this_method": false}, "notes_on_the_results": {"notes": ["By Löwdin's projections, N's p orbital along the axis of Vzz holds 1.55 electrons, and the two across it 1.20 each on average. These counts move charge from anions to cations, so they compare only between sites with like neighbours, and to about 0.03 electron. In our tests such counts followed large changes of a gradient, but not always those of about 10%.", "Where the asymmetry is near 1, Vzz's sign and axis say little.", "The remaining notes are on the crystal's structure and ground state.", "Its volume ends 6% smaller than in the measured structure from which it began. The calculation leaves out thermal and zero-point expansion.", "The magnetic order is undecided, since the lowest states are too close to rank with confidence.", "The gap depends on the order: in r²SCAN+rVV10 and on the same k-points, another state, with opposed spins and no net moment, has a gap that is 0.06 eV wider."]}, "run_times": {"this_property": ["Our DFT code, r²SCAN+rVV10 single point with electric field gradients (47 atoms, 108 k-points, spin-polarised): 81 s on 16 vCPUs (AMD EPYC).", "Our DFT code, r²SCAN+rVV10 single point (47 atoms, 108 k-points, spin-polarised): 88 s on 16 vCPUs (AMD EPYC).", "Together these used 45 vCPU-minutes."]}}